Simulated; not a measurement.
{"formula": "LiIn(CN2)2", "space_group": "Pbcn", "property": "lattice thermal conductivity", "of": {"temperature_K": 300}, "method": {"name": "the phonons' Boltzmann equation with three-phonon, four-phonon and isotope scattering, and wave-like tunnelling between branches, on forces from r²SCAN", "program": "The DFT code, phono3py 4.13 and FourPhonon 1.3, with our own scripts for the force constants", "known_error": "In our tests near 300 K, some in PBEsol, crystals that were too anharmonic for this method or had imaginary modes came out at 0.3 to 4 times the measured value."}, "notes": ["The crystal is taken as perfectly ordered, and any mixing of its elements on one kind of site, as in a solid solution, would usually lower the conductivity, and greatly if their masses differ widely.", "An element's sites are numbered in the order in which the structure lists them.", "Wavevectors q are in the reciprocal axes of the conventional cell.", "The remaining notes are on the crystal's structure and ground state.", "The gap in r²SCAN is typically 20 to 30% too narrow, by our tests."], "caution": "Some of these results are doubtful; see the notes after them.", "values": {"conductivity_W_per_m_K": null}, "structure": {"cell": {"a": 9.567, "b": 6.756, "c": 5.866}, "sites": [["Li", "4c", 0, 0.1135, 0.25], ["In", "4c", 0, 0.6326, 0.25], ["C", "8d", 0.2505, 0.122, 0.5833], ["N", "8d", 0.1241, 0.1286, 0.5905], ["N", "8d", 0.1204, 0.3879, 0.075]], "relaxed_in": "r²SCAN", "starting_structure": "a calculated one from the Materials Project"}, "ground_state": {"method": "r²SCAN", "program": "dft", "energy_above_hull_meV_per_atom": 0, "magnetic_order": "none"}, "notes_on_the_results": {"notes": ["The conductivity isn't settled, since the calculation gives its phonons a mean width of 15.6% of their frequencies, counting none as over 100%, which is too wide for the method, whose limit is 8%. That width may be the method's error, since the crystal has stiff bonds, with phonons up to 2250 cm⁻¹, and where such bonds swing, as in a molecular ion, this method can overstate four-phonon scattering. Without four-phonon scattering, whose calculated rates are unsure once they are so high, the mean width would be 6.3%. The fitted force constants give no imaginary phonon.", "The solution itself came to 1.51 W/(m K), as a mean over directions. That and the figures below may be far off, and count as no values. In our tests, crystals that were too anharmonic mostly came out at 0.4 to 0.9 times their measured conductivities, but CuI at 4 times. The force constants were fitted to the forces in 46 randomly displaced supercells, with Born charges found by perturbation theory with r²SCAN.", "By direction, the solution came to 2.34 W/(m K) along a, 1.05 along b and 1.14 along c.", "The heat capacity is 2.35 MJ/(m³ K). In displacements as large as classical thermal motion's, the cubic forces are 16% of the harmonic ones. The strongest bonds set that figure, which says little of a loosely held atom. Over all the modes, most of which carry little heat, the phonons' widths are on average 15.6% of their frequencies, and would be 6.3% without four-phonon scattering. Four-phonon collisions make 30% of the scattering of those that carry the heat.", "Half of the heat is carried by phonons below 61 cm⁻¹, and nine tenths below 237, in a spectrum that reaches 2250 and whose widest gap runs from 1341 to 2031. Half is carried by free paths of over 6.9 nm, in modes that hold 0.85% of the heat capacity. Half is carried by phonons that are faster than 2.5 km/s, and half by those that live longer than 1.8 ps. These medians follow whichever modes still carry the heat, so more scattering can raise them. Those figures are of the mean over directions. In the worst one, half of the heat is carried by modes that hold 0.34% of the heat capacity, and the carriers' velocities have a median component that way of 1.9 km/s, and their lifetimes a median of 2.1 ps. In the best, those are 0.30%, 2.6 km/s and 1.7 ps.", "By frequency, in steps of 50 cm⁻¹ from zero, the shares of the heat are 36, 46, 6, 1, 1, 3 and 4%, with 3% above 350. By branch, counted from the lowest at each wavevector, the first 6 carry 20, 22, 10, 7, 22 and 3%, and the other 90 together 17%.", "These are the 8 modes with the largest shares of the heat on this mesh of 175 wavevectors, each with its number of equivalent wavevectors, its frequency, speed and lifetime, and their joint share: branch 5 at q = (1/5, 1/5, 0), ×4, 67 cm⁻¹, 6.8 km/s, 2.1 ps, 5.3%; branch 5 at q = (1/5, 0, 0), ×2, 62 cm⁻¹, 8.2 km/s, 3.1 ps, 4.6%; branch 1 at q = (0, 1/5, 0), ×2, 18 cm⁻¹, 2.1 km/s, 24 ps, 3.8%; branch 5 at q = (1/5, 0, 1/7), ×4, 64 cm⁻¹, 7.1 km/s, 1.6 ps, 3.8%; branch 2 at q = (1/5, 1/5, 1/7), ×8, 51 cm⁻¹, 3.3 km/s, 3.4 ps, 3.4%; branch 2 at q = (1/5, 0, 0), ×2, 11 cm⁻¹, 1.7 km/s, 52 ps, 3.2%; branch 5 at q = (1/5, 1/5, 1/7), ×8, 73 cm⁻¹, 5.0 km/s, 1.4 ps, 3.1%; branch 2 at q = (1/5, 0, 1/7), ×4, 40 cm⁻¹, 4.0 km/s, 3.2 ps, 2.4%. The modes nearest Γ also stand for the longer waves that the mesh misses, so their shares, and those of the lowest frequencies, depend on the mesh. The four-phonon rates are sampled at random, so the lifetime and share of a mode that is scattered mostly that way can be far off.", "It would be 29% higher without four-phonon scattering, the same with one isotope of each element, and the same by relaxation times. Tunnelling between modes gives 48% of it, or 0.72 W/(m K), which is left out of the shares of the heat above. Our own correction for the longest sound waves, which phono3py's mesh samples poorly, gives 9% of the conductivity. In grains of 100 nm, whose walls scatter every phonon, it is 1.42 W/(m K), or 94% as much. That includes 0.72 W/(m K) of tunnelling, which was calculated again with the walls' scattering added to the modes' widths. Of the heat in those grains, tunnelling aside, half is carried below 61 cm⁻¹ and nine tenths below 277, and the lowest three branches carry 50%. With tunnelling, the conductivity within such a grain is 2.21 W/(m K) along a, 0.97 along b and 1.07 along c. Tunnelling isn't calculated again for the mean values without four-phonon scattering and with one isotope of each element, but is held at 0.72 W/(m K).", "By the fitted force constants, the lowest optical mode at Γ is 46 cm⁻¹, moving the atoms mostly along c, with 67% of its kinetic energy on In and 30% on N (16% on N2 and 14% on N1); and the lowest mode of the waves that double the cell, at q = (1/2, 0, 0), is 29 cm⁻¹, moving the atoms mostly along b, with 61% of its kinetic energy on In and 29% on N (15% on N1 and 14% on N2). Under 40 cm⁻¹ the fit can be off by tens of cm⁻¹, and can hide a weak instability. A mode can be low because its atoms are heavy, so these shares needn't show which atom is held most loosely.", "At 300 K its phonons are strongly damped. Heat then also shifts their frequencies, which is left out, and can change the value by a third or more. This cell is nearly made up of copies of a smaller one, whose branches it folds together, so tunnelling's share isn't settled. In our test, on structures that a learned potential relaxed and with its forces, practically pure MgO, Si and AlN in cells of 16 to 64 atoms got 11 to 25% less conductivity than in their own cells, and up to 22% of it counted as tunnelling, against under 1%. The widths and the four-phonon share may be too high, and the conductivity too low, since the crystal has stiff bonds, with phonons up to 2250 cm⁻¹, and where such bonds swing, as in a molecular ion, this method can overstate four-phonon scattering.", "A separate calculation of its harmonic spectrum, by frozen waves, found no imaginary mode at its own wavevectors."]}, "run_times": {"this_property": ["Drawing of randomly displaced supercells: 3 s on 4 vCPUs (AMD EPYC).", "r²SCAN single point, 50 runs: from 6 s (96 atoms, 4 k-points) to 33 s (160 atoms, 6 k-points) on 16 vCPUs (AMD EPYC), summing to 12 min.", "r²SCAN DFPT permittivity and Born charges with their ground state (32 atoms, 24 k-points, further k-points of its own for the field's response): 23 s on 16 vCPUs (AMD EPYC).", "phono3py and FourPhonon, phonon Boltzmann transport with three-phonon scattering and randomly sampled four-phonon processes, after a fit of force constants to given forces (32 atoms, 175 three-phonon q-points): 5.7 min on 16 vCPUs (AMD EPYC).", "Together these used 4.9 vCPU-hours."]}}